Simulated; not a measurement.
{"formula": "La2AgAlS5", "space_group": "Cmc2_1", "property": "dielectric response", "method": {"name": "r²SCAN perturbation theory, at 0 K", "program": "dft", "known_error": "In our tests against measurements, in r²SCAN, electronic permittivities over 5, in transition metals' compounds, were typically 16% too high (12 crystals), and static ones under 20 in those compounds were 13% off (10, mostly measured at room temperature)."}, "notes": ["The indices and the reflectance, at normal incidence, hold well below the gap and above the vibrations, and the polarisability is by Clausius and Mossotti's relation. A single permittivity is a mean over directions, and the single index and the reflectance follow from the mean electronic permittivity. The principal indices are listed lowest first, and the birefringence is their spread.", "Tensors have x along a and y in the plane of a and b, and a Born tensor is that of the atom at its site's listed position, with a row for each direction of the field. An element's sites are numbered in the structure's order.", "The listed frequencies are harmonic, at Γ and transverse, with each degenerate set given once. Stability away from Γ wasn't calculated.", "The static permittivity is for a cell that keeps its shape, so it leaves out any part from a piezoelectric strain.", "The remaining notes are on the crystal's structure and ground state.", "r²SCAN puts Cu's and Ag's filled d levels too high, so such a compound's gap is typically 0.6 to 1.1 eV too narrow, and can close."], "caution": "Some of these results are doubtful; see the notes after them.", "structure": {"cell": {"a": 3.964, "b": 17.473, "c": 11.483}, "sites": [["Ag", "4a", 0, 0.2247, 0], ["La", "4a", 0, 0.1217, 0.3403], ["La", "4a", 0, 0.1279, 0.7221], ["Al", "4a", 0, 0.4332, 0.5742], ["S", "4a", 0, 0.0417, 0.9756], ["S", "4a", 0, 0.293, 0.3481], ["S", "4a", 0, 0.3189, 0.6644], ["S", "4a", 0, 0.3673, 0.0259], ["S", "4a", 0, 0.4975, 0.7458]], "relaxed_in": "r²SCAN", "starting_structure": "a calculated one from the Alexandria database"}, "values": {"static_permittivity": 18.7, "electronic_permittivity": 6.97, "ionic_permittivity": 11.7, "refractive_index": 2.64, "principal_refractive_indices": [2.632, 2.634, 2.656], "birefringence": 0.024, "reflectance_below_the_gap": 0.203, "electronic_polarisability_Å3_per_formula_unit": 31.6, "static_permittivity_tensor": [[18.3, 0, 0], [0, 19.0, 0], [0, 0, 18.8]], "electronic_permittivity_tensor": [[7.05, 0, 0], [0, 6.94, 0], [0, 0, 6.93]], "born_charges_e": [{"site": "Ag", "mean": 1.13, "tensor": [[1.35, 0, 0], [0, 0.91, -0.13], [0, -0.04, 1.14]]}, {"site": "La1", "mean": 4.27, "tensor": [[4.39, 0, 0], [0, 4.15, 0.31], [0, -0.12, 4.26]]}, {"site": "La2", "mean": 4.4, "tensor": [[4.82, 0, 0], [0, 4.13, 0.22], [0, 0.39, 4.25]]}, {"site": "Al", "mean": 2.77, "tensor": [[2.8, 0, 0], [0, 2.7, -0.03], [0, -0.1, 2.81]]}, {"site": "S1", "mean": -2.24, "tensor": [[-2.61, 0, 0], [0, -1.96, -0.12], [0, -0.14, -2.14]]}, {"site": "S2", "mean": -2.71, "tensor": [[-3.04, 0, 0], [0, -2.9, 0.34], [0, 0.68, -2.19]]}, {"site": "S3", "mean": -2.4, "tensor": [[-2.22, 0, 0], [0, -2.43, 0.17], [0, -0.12, -2.54]]}, {"site": "S4", "mean": -2.76, "tensor": [[-3.07, 0, 0], [0, -1.66, 0.06], [0, 0.05, -3.56]]}, {"site": "S5", "mean": -2.46, "tensor": [[-2.43, 0, 0], [0, -2.94, 0.16], [0, 0.04, -2.02]]}], "infrared_active_frequencies_cm-1": [40, 42, 53, 57, 62, 71, 78, 85, 97, 99, 108, 110, 114, 120, 123, 137, 142, 151, 152, 170, 177, 183, 189, 194, 205, 208, 219, 224, 228, 236, 250, 270, 275, 294, 295, 321, 324, 380, 402, 402, 450, 472], "permittivity_that_each_adds": [0.07, 0.29, 0.09, 0.09, 0.36, 0.49, 0.0, 0.02, 1.52, 0.2, 0.3, 0.07, 0.43, 0.91, 0.0, 0.22, 0.34, 0.07, 0.14, 0.3, 0.14, 0.51, 0.18, 1.47, 1.51, 0.63, 0.02, 0.46, 0.04, 0.01, 0.02, 0.0, 0.02, 0.04, 0.02, 0.01, 0.05, 0.27, 0.05, 0.21, 0.13, 0.02], "other_optical_frequencies_cm-1": [46, 68, 80, 124, 149, 183, 193, 225, 378], "highest_polar_longitudinal_frequency_cm-1": 475}, "ground_state": {"method": "r²SCAN", "program": "dft", "energy_above_hull_meV_per_atom": 48, "magnetic_order": "none"}, "notes_on_the_results": {"notes": ["The k-mesh may be coarse for the vibrations. It wasn't refined further, since a small error in their forces would change the static permittivity by under 4%.", "Of the 11.7 that the ions add to the mean permittivity, 1.52 comes from the vibration at 97 cm⁻¹ (kinetic energy 54% S, 21% La and 18% Al), 1.51 from that at 205 cm⁻¹ (87% S and 12% La) and 1.47 from that at 194 cm⁻¹ (83% S). The lowest vibration that adds 0.1 or more is at 42 cm⁻¹ (70% La, 14% S and 14% Ag), and adds 0.29. The polar vibrations' mean frequency, weighted by what each adds and taken over inverse squares, is 113 cm⁻¹. That leaves out those under 42 cm⁻¹, which together add only 0.07.", "The lowest optical vibration's kinetic energy is 74% Ag and 20% La, and the highest one's 62% Al and 37% S."]}, "run_times": {"this_property": ["r²SCAN DFPT Γ-point phonons, permittivity and Born charges with their ground state (18 atoms, 40 k-points, further k-points of its own for the field's response): 72 s on 16 vCPUs (AMD EPYC)."]}}